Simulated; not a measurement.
{"formula": "Mg4CuIn3", "space_group": "P4/mmm", "property": "optical response and colour of a metal", "method": {"name": "r²SCAN", "program": "dft", "known_error": "In our tests on 21 metals, its reflectance near 633 nm missed the measured one by 4 percentage points in the median, but by 19 to 28 in copper, TiN and AuAl₂, and in an earlier test by 38 in VN."}, "notes": ["The spectrum is that of independent particles, without local fields or spin–orbit coupling. The free electrons' damping isn't calculated, but taken as 0.1 eV. The transitions between bands are smeared by 0.1 eV, and their lifetimes, which would smooth peaks and dips, are left out.", "A reflectance is a flat surface's at normal incidence, and the colour is that of its mirror reflection in daylight. They and ε are means over polarisations. The film is free-standing and has that mean ε, and the sunlight is AM1.5G. The sphere is far smaller than the wavelength, and a value for a range is a mean over photon energy. The dip is the lowest clear local minimum from 390 to 750 nm, and its place is only rough.", "The lowest plasmon is taken as the first energy at which ε₁ rises through zero with an ε₂ under 2, or under 5 if that zero is sharp. The strongest peak of energy loss can lie far higher. Over 8 eV ε₁ often grazes zero, so the plasmon can be many eV wide, and another zero could have counted. Its energy hasn't been tested against measurement."], "values": {"unscreened_plasma_energy_of_free_electrons_eV": 8.34, "least_unscreened_plasma_energy_over_polarisations_eV": 7.48, "polarisation_of_plasmon_and_onset": "across c", "lowest_plasmon_eV": 11.88, "interband_onset_eV": null, "reflectance_percent": {"450 nm": 76, "550 nm": 86, "633 nm": 85, "650 nm": 84}, "permittivity_at_633_nm": {"ε1": -33, "ε2": 18}, "dip_in_reflectance": {"wavelength_nm": 440, "reflectance_percent": 75}, "interband_ε2": {"0.5 eV": 85, "0.75 eV": 29, "1 eV": 45, "1.25 eV": 50, "1.5 eV": 23, "2 eV": 15, "3 eV": 8.2, "5 eV": 2.2}, "plasmonic_quality_−ε1/ε2_at_633_nm": 1.8, "colour_CIELAB": {"L*": 94, "a*": -2, "b*": 6, "C*": 6}, "sunlight_absorbed_by_an_opaque_piece_percent": 15, "daylight_through_a_10_nm_film_percent": 20, "width_of_hyperbolic_range_eV": 0.0, "absorption_of_a_small_sphere_in_water_um2_per_um3": {"400 to 700 nm": 8.1, "700 to 1350 nm": 1.6}, "mean_interband_ε2_from_800_to_2500_nm": 42}, "structure": {"cell": {"a": 3.204, "c": 16.202}, "sites": [["Mg", "2g", 0, 0, 0.0934], ["Mg", "2g", 0, 0, 0.3645], ["Cu", "1c", 0.5, 0.5, 0], ["In", "1d", 0.5, 0.5, 0.5], ["In", "2h", 0.5, 0.5, 0.2294]], "relaxed_in": "r²SCAN", "starting_structure": "a calculated one from the Alexandria database"}, "ground_state": {"method": "r²SCAN", "program": "dft", "energy_above_hull_meV_per_atom": 27, "magnetic_order": "none"}, "notes_on_the_results": {"notes": ["The free electrons' plasma energy is 8.34 eV (8.7 across c and 7.5 along c). The plasmon is given for light polarised across c, where the crystal conducts best. With the transitions between bands, the lowest plasmon lies at 11.88 eV, where that polarisation's ε₁ rises through zero and ε₂, with the free electrons' part, is 0.17.", "Up to 8 eV, the mean ε₂ of the transitions between bands has a local peak of 51 at 1.2 eV. For light polarised across c, the ε₂ of the transitions between bands is already over 1 at 0.3 eV, the lowest energy that is looked at, so no onset is given. A clear window, in which it stays under 1 just above the plasmon, is looked for only where the plasmon lies under 5 eV.", "At 633 nm, depending on the polarisation, it reflects 85% across c and 87% along c, a contrast of 2 points.", "The absorption of a small sphere of it in water has no strong, clear peak between 0.5 and 5 eV, but rises to 122 μm² per μm³ by 5 eV. The sphere's plasmon needs ε₁ near −3.5 and a small ε₂."]}, "run_times": {"this_property": ["r²SCAN single point with independent-particle optics (8 atoms, 392 k-points, 48 empty bands, k·p interpolation between the k-points): 12 min on 4 vCPUs (AMD EPYC)."]}}